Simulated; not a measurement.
{"formula": "BaIn4", "space_group": "I4/mmm", "property": "electron–phonon coupling and superconductivity", "method": {"name": "Harmonic phonons and their coupling to the electrons by linear response in r²SCAN, without spin–orbit coupling, and then the isotropic Eliashberg equations, with an assumed μ* of 0.13, the conventional value (arXiv:cond-mat/9604124), which we take at the phonons' root mean square energy", "program": "dft", "known_error": "In our tests on 39 superconductors it gave 0.3 to 5.5 times the measured transition temperature, and typically 1.3 times, on 20 its λ was typically 1.5 times the value inferred from experiment, and a few metals that hardly superconduct, or don't, got transitions of up to 12 K."}, "notes": ["The mesh of phonons stands for a supercell 12 Å wide. The electrons' smearing of 0.4 eV, with which the phonons were calculated, can hide a weak charge-density wave. For the sums over the Fermi surface, the phonons and their coupling were interpolated onto a much denser mesh.", "A transition temperature of zero means that none was found down to 0.1 K."], "caution": "Some of these results are doubtful; see the notes after them.", "values": {"electron_phonon_coupling_lambda": 0.31, "lambda_by_the_element_that_moves": {"Ba": 0.06, "In": 0.26}, "three_lowest_branches_share_of_lambda_percent": 43, "most_strongly_coupled_share_of_the_zone_that_gives_half_of_lambda_percent": 22, "superconducting_temperature_K": 0.0, "superconducting_temperature_at_other_mu_star_K": {"0.10": 0, "0.16": 0}, "superconducting_temperature_anisotropic_K": 0.0, "sommerfeld_coefficient_with_phonon_enhancement_mJ_per_K2_per_mol_of_formula_units": 3.2, "states_of_both_spins_at_fermi_level_per_eV_per_atom": 0.2, "plasma_energy_eV": 3.9, "root_mean_square_fermi_speed_1e6_m_per_s": 0.93, "coupling_weighted_logarithmic_mean_phonon_energy_meV": 6.6, "coupling_weighted_root_mean_square_phonon_energy_meV": 9.3, "lambda_times_mean_square_phonon_energy_meV2": 27, "phonon_energy_below_which_half_of_lambda_lies_meV": 6.3, "highest_phonon_energy_meV": 21}, "structure": {"cell": {"a": 5.006, "c": 12.103}, "sites": [["Ba", "2a", 0, 0, 0], ["In", "4d", 0, 0.5, 0.25], ["In", "4e", 0, 0, 0.3828]], "relaxed_in": "r²SCAN", "starting_structure": "a calculated one from the Materials Project"}, "ground_state": {"method": "r²SCAN", "program": "dft", "energy_above_hull_meV_per_atom": 0, "magnetic_order": "none"}, "notes_on_the_results": {"notes": ["With an eighth of the points on the mesh for the Fermi surface, λ comes out 1% lower. The full mesh's density of states is within 3% of the converged one. The phonons' own mesh wasn't refined. The phonons were calculated directly at none of the wavevectors that would double the primitive cell, so an instability there could be missed.", "The remaining notes are on the crystal's structure and ground state.", "Learned potentials relaxed some other structures of this formula and put them higher, and DFT didn't calculate them, so one may still be lower."]}, "run_times": {"this_property": ["r²SCAN single point, 2 runs (5 atoms): 4 s (75 k-points) and 11 s (576 k-points) on 4 vCPUs.", "r²SCAN relaxation (5 atoms, 243 k-points, 4 steps): 9 s on 4 vCPUs (AMD EPYC).", "r²SCAN DFPT electron–phonon coupling with its ground state, Boltzmann resistivity and Eliashberg equations (5 atoms, 243 k-points, 9-point q-mesh, 4,608-point fine k- and q-mesh): 25 min on 16 vCPUs (AMD EPYC).", "Together these used 6.6 vCPU-hours."]}}